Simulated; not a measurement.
{"formula": "SrMg2S3", "space_group": "P-3m1", "property": "self-trapping of a carrier as a small polaron", "of": {"carrier": "electron"}, "method": {"name": "r²SCAN supercell at one k-point, searched from several distortions in PBEsol, with the carrier's self-interaction avoided by taking its energy from an orbital of the distorted, neutral cell and its forces from a run with a twentieth of it", "program": "VASP 6.6.1, with our DFT code for the permittivities", "known_error": "In 34 cases in oxides and halides, of which only three were free holes, it agreed with measurement on whether a carrier traps itself."}, "notes": ["A starting distortion around a single atom was calculated for Sr, and for no other element.", "The remaining notes are on the crystal's structure and ground state.", "The gap in r²SCAN is typically 20 to 30% too narrow, by our tests."], "structure": {"cell": {"a": 3.875, "c": 9.542}, "sites": [["Sr", "1a", 0, 0, 0], ["Mg", "2d", "1/3", "2/3", 0.3461], ["S", "1b", 0, 0, 0.5], ["S", "2d", "1/3", "2/3", 0.8029]], "relaxed_in": "r²SCAN", "starting_structure": "a calculated one from the Open Quantum Materials Database"}, "values": {"trapping_energy_eV": 0.0}, "ground_state": {"method": "r²SCAN", "program": "our DFT code", "energy_above_hull_meV_per_atom": 76, "magnetic_order": "none"}, "notes_on_the_results": {"notes": ["The supercell has 54 atoms, and its images lie 11.6 Å apart. In that cell, at one mean-value k-point, away from Γ, VASP relaxed two starting distortions with PBEsol, in which none bound the electron, and then the likeliest of them with r²SCAN. In r²SCAN, at that k-point, the undistorted cell's lowest empty orbital is 81% on Sr, 14% on S and 5% on Mg, counting only what lies within spheres about the atoms, which would miss much of it if it is s-like.", "No self-trapped electron was found. From the likeliest starting structure it spread too far to count as localised in both functionals, even when the forces that it exerts on the atoms were artificially increased. So the trapping energy is given as 0. A large polaron, wider than the cell, isn't ruled out."]}, "run_times": {"this_property": ["Our DFT code, r²SCAN single point (6 atoms, 72 k-points): 7 s on 4 vCPUs (Intel Xeon).", "Our DFT code, r²SCAN DFPT Γ-point phonons, permittivity and Born charges with their ground state (6 atoms, 72 k-points, further k-points of its own for the field's response): 21 s on 4 vCPUs (Intel Xeon)."]}}